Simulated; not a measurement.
{"material": "amorphous Zn₀.₈Ta₀.₂O₁.₃ on InSb", "family": "amorphous insulators on silicon, germanium and other cubic channels", "design": {"channel": "InSb", "host": "Zn", "guest": "Ta", "share": 0.2, "nitrogen": 0}, "what": "one cell of amorphous Zn₀.₈Ta₀.₂O₁.₃", "formula": "Ta10Zn40O65", "method": "Quenched from the melt with the learned potential PET-MAD, which also gave the vibrations, and relaxed with its cell in r²SCAN (our DFT code). The gap with vibrations is from one snapshot, so its difference from the gap at rest is noisy. A gap is at Γ. It passes over one filled level for every 20 anions, and up to as many empty ones that are spread over fewer than ten atoms. The optical permittivity is from r²SCAN in VASP.", "check_against_measurements": {"summary": "This method failed its check, against internal photoemission from one group on 12 channels and photoemission from seven groups on silicon. Between channels, a change in the insulator's conduction edge over the channel's valence edge was 0.68 eV off (root mean square), where 0.5 was allowed and predicting no change gives 0.70. A change of insulator was 0.69 eV off for electrons, against 0.64, and 0.87 for holes, against 0.92. Without silica, both were about twice as far off as predicting no change. Against internal photoemission, the conduction edges of insulators other than silica lay 0.5 eV too low on silicon, on average, and 0.5 eV too high on germanium. Barriers for holes were 0.7 eV too high on average, and Al₂O₃'s and HfO₂'s on silicon 0.9 to 2.3 eV too high. Nine of the alloy channels weren't compared, SiGe among them. The channel's gap, which the barrier for electrons subtracts, is unchecked, as are the density, the permittivity and the bonds.", "properties": {}}, "caveats": ["By our own rule, a cell is partly crystallised if its cations' strongest Bragg peak is over half a perfect crystal's. Glassy ones have 0.15 to 0.4 of it, and some lie between.", "The hybrid's gaps of these glasses can miss those of real films by about 2 eV either way. Silica's is 9.9 eV against a measured 8.9 (Afanas'ev and Stesmans, 2000)."], "quench_ps": 15.3, "partly_crystallised": false, "density_g_cm3": 6.215, "optical_permittivity_zz": 3.964, "gap_ev": {"r2scan": 2.39, "hse06": 3.587, "dielectric_dependent_pbe0": 4.343, "dielectric_dependent_pbe0_with_vibrations": 4.189}, "cations": {"Ta": {"anions_around": 5.5, "median_bond_angstrom": 1.967}, "Zn": {"anions_around": 4.175, "median_bond_angstrom": 1.992}}, "largest_force_left_ev_angstrom": 0.036, "structure_from_learned_potential": {"lattice_angstrom": [[11.366, 0.0, 0.0], [0.0, 11.366, 0.0], [0.0, 0.0, 11.366]], "sites_fractional": [["O", 0.0273, 0.7605, 0.209], ["O", 0.9393, 0.2533, 0.1912], ["Zn", 0.2604, 0.5073, 0.9858], ["O", 0.5432, 0.0981, 0.5117], ["Zn", 0.3832, 0.0024, 0.5018], ["Zn", 0.0887, 0.3288, 0.1641], ["Ta", 0.3548, 0.9984, 0.9485], ["Zn", 0.5148, 0.6605, 0.1649], ["O", 0.1465, 0.2819, 0.3212], ["Zn", 0.6655, 0.9797, 0.512], ["O", 0.3864, 0.4077, 0.0337], ["Zn", 0.803, 0.7547, 0.8523], ["Zn", 0.0878, 0.636, 0.5134], ["O", 0.244, 0.678, 0.2237], ["Ta", 0.6334, 0.5552, 0.6902], ["Zn", 0.8866, 0.5237, 0.8948], ["Ta", 0.7623, 0.9842, 0.2709], ["O", 0.7523, 0.6003, 0.8066], ["O", 0.8499, 0.3518, 0.9123], ["Ta", 0.1571, 0.4586, 0.7183], ["O", 0.6946, 0.6615, 0.0983], ["Zn", 0.5871, 0.1421, 0.0721], ["O", 0.9328, 0.695, 0.9513], ["Zn", 0.8349, 0.0185, 0.0084], ["O", 0.4764, 0.6631, 0.7288], ["O", 0.2719, 0.0457, 0.6159], ["Zn", 0.6875, 0.3134, 0.8518], ["Zn", 0.0676, 0.8857, 0.3241], ["O", 0.917, 0.5596, 0.1854], ["O", 0.3469, 0.6043, 0.4339], ["O", 0.4723, 0.7433, 0.0217], ["O", 0.473, 0.2301, 0.1941], ["O", 0.3683, 0.1641, 0.9379], ["Zn", 0.826, 0.2744, 0.0647], ["O", 0.5772, 0.4315, 0.7918], ["O", 0.095, 0.5409, 0.3669], ["O", 0.246, 0.6755, 0.9457], ["O", 0.0992, 0.8318, 0.7618], ["O", 0.3805, 0.0533, 0.3388], ["Zn", 0.0905, 0.6934, 0.8734], ["Zn", 0.4408, 0.346, 0.8666], ["Zn", 0.8791, 0.4298, 0.5734], ["Zn", 0.5352, 0.1425, 0.6796], ["Zn", 0.3358, 0.2567, 0.0953], ["O", 0.1321, 0.4861, 0.1051], ["O", 0.7377, 0.3913, 0.1645], ["O", 0.5976, 0.048, 0.2766], ["O", 0.2724, 0.9294, 0.0747], ["Zn", 0.1093, 0.3784, 0.4513], ["O", 0.5043, 0.4915, 0.5632], ["Zn", 0.371, 0.5963, 0.6053], ["Zn", 0.778, 0.7211, 0.4734], ["Zn", 0.4072, 0.3537, 0.5734], ["O", 0.3924, 0.2649, 0.4285], ["O", 0.8052, 0.0447, 0.6011], ["O", 0.3813, 0.8933, 0.8233], ["O", 0.5015, 0.9915, 0.0464], ["O", 0.1132, 0.2783, 0.776], ["Zn", 0.5271, 0.8019, 0.6316], ["Ta", 0.3256, 0.7495, 0.3785], ["O", 0.2078, 0.6064, 0.6471], ["Zn", 0.9155, 0.7987, 0.0892], ["O", 0.6584, 0.7007, 0.5932], ["Zn", 0.0259, 0.9605, 0.8585], ["O", 0.6287, 0.3149, 0.3759], ["O", 0.7165, 0.9082, 0.9062], ["O", 0.8769, 0.2689, 0.6564], ["O", 0.0455, 0.524, 0.8261], ["Zn", 0.0126, 0.1395, 0.3], ["O", 0.8933, 0.082, 0.8448], ["O", 0.4134, 0.2493, 0.7119], ["O", 0.7543, 0.1176, 0.1154], ["Zn", 0.9442, 0.2466, 0.8081], ["Ta", 0.7527, 0.5539, 0.2053], ["O", 0.5587, 0.5179, 0.2364], ["O", 0.7836, 0.1302, 0.3813], ["Ta", 0.884, 0.176, 0.5175], ["O", 0.1448, 0.0307, 0.2685], ["O", 0.6092, 0.944, 0.6812], ["O", 0.7261, 0.4714, 0.5881], ["Zn", 0.1223, 0.028, 0.1024], ["Zn", 0.5942, 0.4849, 0.4149], ["Ta", 0.0855, 0.6024, 0.2189], ["Zn", 0.7958, 0.2951, 0.3008], ["Ta", 0.5199, 0.1922, 0.3579], ["Zn", 0.4557, 0.9588, 0.2183], ["Zn", 0.9812, 0.8107, 0.6423], ["O", 0.925, 0.9786, 0.2876], ["O", 0.4105, 0.8326, 0.506], ["O", 0.7592, 0.8799, 0.1376], ["Zn", 0.3993, 0.7138, 0.8672], ["Zn", 0.1874, 0.2047, 0.9048], ["O", 0.1901, 0.0317, 0.8742], ["O", 0.8995, 0.3266, 0.4325], ["Zn", 0.5416, 0.3901, 0.1206], ["O", 0.9908, 0.9486, 0.0262], ["O", 0.1734, 0.2041, 0.0733], ["O", 0.5903, 0.2876, 0.9888], ["O", 0.0297, 0.1218, 0.487], ["O", 0.8626, 0.8697, 0.7421], ["Ta", 0.7505, 0.0028, 0.7607], ["Zn", 0.2435, 0.202, 0.6613], ["O", 0.2886, 0.4459, 0.8194], ["O", 0.4413, 0.7946, 0.2574], ["O", 0.0355, 0.4705, 0.5845], ["Zn", 0.3028, 0.7606, 0.0886], ["O", 0.1734, 0.7976, 0.4262], ["O", 0.7255, 0.8759, 0.3952], ["Zn", 0.2495, 0.1548, 0.3347], ["Zn", 0.6177, 0.8406, 0.0311], ["Zn", 0.2332, 0.9286, 0.7234], ["O", 0.2301, 0.3586, 0.5875], ["O", 0.6706, 0.1518, 0.7846], ["O", 0.9439, 0.7282, 0.5107], ["O", 0.7361, 0.5917, 0.3654]]}, "structure_after_r2scan": {"lattice_angstrom": [[11.392, -0.085, -0.126], [-0.085, 11.217, 0.031], [-0.126, 0.031, 11.428]], "sites_fractional": [["O", 0.0367, 0.7657, 0.2051], ["O", 0.941, 0.2528, 0.1949], ["Zn", 0.2576, 0.5064, 0.984], ["O", 0.5432, 0.1012, 0.5125], ["Zn", 0.3826, 0.0009, 0.501], ["Zn", 0.0915, 0.3269, 0.1661], ["Ta", 0.3555, 0.9983, 0.947], ["Zn", 0.5098, 0.6576, 0.1635], ["O", 0.1445, 0.2795, 0.3249], ["Zn", 0.6613, 0.9805, 0.5127], ["O", 0.3837, 0.4072, 0.0312], ["Zn", 0.8021, 0.7506, 0.8516], ["Zn", 0.089, 0.6455, 0.5083], ["O", 0.2477, 0.6774, 0.2206], ["Ta", 0.633, 0.5508, 0.6892], ["Zn", 0.8913, 0.5202, 0.8936], ["Ta", 0.764, 0.9855, 0.2722], ["O", 0.7551, 0.5925, 0.8044], ["O", 0.8521, 0.3485, 0.9159], ["Ta", 0.1579, 0.4616, 0.7142], ["O", 0.6888, 0.6613, 0.0941], ["Zn", 0.5885, 0.1422, 0.0723], ["O", 0.9336, 0.6939, 0.9503], ["Zn", 0.8378, 0.0185, 0.0101], ["O", 0.4802, 0.661, 0.7288], ["O", 0.2673, 0.0408, 0.6085], ["Zn", 0.6874, 0.3139, 0.856], ["Zn", 0.0657, 0.8819, 0.3352], ["O", 0.9134, 0.5709, 0.1874], ["O", 0.3554, 0.5994, 0.4276], ["O", 0.4683, 0.7412, 0.0205], ["O", 0.4748, 0.2303, 0.194], ["O", 0.369, 0.1667, 0.939], ["Zn", 0.827, 0.2751, 0.0691], ["O", 0.5746, 0.4274, 0.791], ["O", 0.0963, 0.5428, 0.3634], ["O", 0.244, 0.6757, 0.9415], ["O", 0.0899, 0.8352, 0.7601], ["O", 0.3832, 0.0505, 0.3371], ["Zn", 0.0879, 0.6942, 0.8707], ["Zn", 0.4371, 0.3444, 0.8643], ["Zn", 0.8778, 0.437, 0.5754], ["Zn", 0.5317, 0.1396, 0.6824], ["Zn", 0.3367, 0.2539, 0.0964], ["O", 0.1276, 0.4864, 0.1021], ["O", 0.7414, 0.3926, 0.1681], ["O", 0.6014, 0.0524, 0.2788], ["O", 0.2713, 0.9321, 0.0719], ["Zn", 0.0985, 0.381, 0.449], ["O", 0.5026, 0.4868, 0.5632], ["Zn", 0.3738, 0.5952, 0.6006], ["Zn", 0.7783, 0.7248, 0.473], ["Zn", 0.4002, 0.3486, 0.5713], ["O", 0.3908, 0.265, 0.4232], ["O", 0.7999, 0.0482, 0.6033], ["O", 0.3773, 0.891, 0.8233], ["O", 0.5025, 0.9899, 0.0459], ["O", 0.1132, 0.2768, 0.7757], ["Zn", 0.5307, 0.8001, 0.6321], ["Ta", 0.3317, 0.7467, 0.3752], ["O", 0.214, 0.6101, 0.6448], ["Zn", 0.917, 0.7968, 0.0892], ["O", 0.6602, 0.6984, 0.5921], ["Zn", 0.0314, 0.9633, 0.8639], ["O", 0.6324, 0.3166, 0.3794], ["O", 0.7187, 0.9038, 0.9081], ["O", 0.8778, 0.2744, 0.6587], ["O", 0.0468, 0.5237, 0.8215], ["Zn", 0.0152, 0.1388, 0.3086], ["O", 0.8946, 0.0774, 0.844], ["O", 0.4072, 0.2437, 0.71], ["O", 0.755, 0.1146, 0.1149], ["Zn", 0.9446, 0.2464, 0.8104], ["Ta", 0.7497, 0.5574, 0.2056], ["O", 0.5589, 0.516, 0.2357], ["O", 0.7901, 0.1345, 0.3811], ["Ta", 0.8854, 0.1778, 0.523], ["O", 0.1454, 0.0289, 0.2774], ["O", 0.6013, 0.9485, 0.6839], ["O", 0.7219, 0.4662, 0.5862], ["Zn", 0.1248, 0.025, 0.1127], ["Zn", 0.5956, 0.4856, 0.418], ["Ta", 0.0867, 0.6039, 0.2156], ["Zn", 0.8026, 0.2999, 0.3044], ["Ta", 0.5215, 0.1941, 0.3586], ["Zn", 0.4607, 0.9599, 0.2183], ["Zn", 0.9722, 0.8195, 0.6376], ["O", 0.925, 0.9771, 0.2987], ["O", 0.4162, 0.8304, 0.504], ["O", 0.7641, 0.8771, 0.142], ["Zn", 0.3981, 0.71, 0.8633], ["Zn", 0.187, 0.2059, 0.9071], ["O", 0.1931, 0.0333, 0.8677], ["O", 0.9089, 0.3317, 0.4366], ["Zn", 0.5397, 0.3913, 0.1186], ["O", 0.9929, 0.9507, 0.0283], ["O", 0.1735, 0.2028, 0.0745], ["O", 0.5915, 0.2904, 0.9913], ["O", 0.0294, 0.1205, 0.4995], ["O", 0.8449, 0.8614, 0.7298], ["Ta", 0.748, 0.001, 0.7626], ["Zn", 0.2343, 0.1962, 0.6603], ["O", 0.2899, 0.4498, 0.8161], ["O", 0.4466, 0.7934, 0.2568], ["O", 0.0333, 0.4848, 0.5827], ["Zn", 0.3006, 0.7609, 0.0839], ["O", 0.1802, 0.79, 0.4258], ["O", 0.7209, 0.8789, 0.3966], ["Zn", 0.2533, 0.156, 0.3411], ["Zn", 0.6207, 0.834, 0.0329], ["Zn", 0.2305, 0.926, 0.721], ["O", 0.222, 0.3567, 0.586], ["O", 0.67, 0.1514, 0.7883], ["O", 0.9476, 0.7451, 0.4973], ["O", 0.7353, 0.5943, 0.365]]}, "run_times": ["r²SCAN and HSE06 on the channel's crystal in our DFT code (8 atoms): 59 s on 16 vCPUs (AMD EPYC).", "melt, quench and vibrations of the glass with PET-MAD, 6 runs (115 atoms): 2,824 to 3,117 s each on 4 vCPUs (AMD EPYC).", "r²SCAN relaxation of the glass in our DFT code, 6 runs (115 atoms): 147 to 1,244 s each on 16 vCPUs (AMD EPYC, Intel Xeon).", "levels of the glass in our DFT code, once with HSE06 and twice with dielectric-dependent PBE0, 6 runs (115 atoms): 307 to 850 s each on 16 vCPUs (AMD EPYC, Intel Xeon).", "melt and quench of the insulator on the channel with PET-MAD, 10 runs (307 atoms): 701 to 1,965 s each on 16 vCPUs (AMD EPYC, Intel Xeon).", "r²SCAN relaxation of the stack in our DFT code, 10 runs (307 atoms): 619 to 1,756 s each on 16 vCPUs (AMD EPYC, Intel Xeon)."]}